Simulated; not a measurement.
{"guest": "P", "face": "Mo(111)", "about": "P in place of Mo, from the face inwards. That bears on whether it gathers at the face of a growing film of Mo, or is buried in it. The face was cut from the crystal with a = 3.15 Å.", "method": "Plane-wave PAW DFT in VASP 6.6.1, with its usual datasets at 450 eV. rev-vdW-DF2 made the structures, from the proposals of the learned potential PET-MAD. RPBE, BEEF-vdW and r²SCAN+rVV10 are single points on those, with all lengths scaled to each one's own lattice. The face is an ideal one, in a small cell with no other defect, and energies are electronic unless they say otherwise. The slab is Mo36, 9.7 Å thick with its lowest 9 atoms held, in a cell of 0.52 nm² by 23.5 Å. Its k-mesh is 3×3 for structures and 5×5 for energies, which are extrapolated from a Gaussian smearing of 0.2 eV, and have a dipole correction. The slab's runs have no spin, and each state was tested for a magnet from one start in rev-vdW-DF2. As the clean slab relaxed, an atom moved by 0.34 Å from the ideal cut. Against rev-vdW-DF2's, lengths are +0.9% in RPBE, +0.6% in BEEF-vdW, +0.0% in r²SCAN+rVV10. The guest is counted from PH3 less 3/2 H2, in the gas, and the atom that it replaces from solid Mo.", "search": "One Mo atom was replaced in each of 4 of its planes. At each site, PET-MAD relaxed 32 starts up to 1.5 Å off the site, and DFT the lowest one or two that stayed within 2.4 Å of it and left the other atoms on theirs. Any structure in which whole planes of the film had slid was set aside, even if lower, since these values are for the unfaulted film. The guest may be lower between the atoms, on top of the face, or where a neighbour has filled the site, none of which is sought here, and nor is any barrier.", "known_errors": ["Our check against measurements, mostly quoted ones, had only lone atoms in pure metals, with no halogen and only two on a lattice site. It added the interstitials' zero-point energies. For the deepest H's energy against the enthalpy of solution in the bulk, in 14 cases (H), rev-vdW-DF2 was off by a mean 0.11 eV (24% of their mean size), and by 21% in the changes between them, which met our mark. The first figure is 42% in RPBE, 52% in BEEF-vdW and 23% in r²SCAN+rVV10. For the face's state against the deepest, beside the enthalpy of segregation, in 15 cases (C, S, Si and H), rev-vdW-DF2 was off by a mean 0.29 eV (23% of their mean size), and by 56% in the changes between them, which missed our mark. The first figure is 25% in RPBE, 25% in BEEF-vdW and 30% in r²SCAN+rVV10. Those on a lattice site were off by 0.70 eV (50%) and 0.75 eV (79%), against measurements that we had marked beforehand as weak.", "In random samples, the differences between a case's states and tops moved by a mean 0.01 eV (1% of their mean size) and at most 0.10 eV, in 174 cases, with two more k-points each way in rev-vdW-DF2. Lone atoms' formation energies then moved by a mean 0.01 eV (1% of their mean size) and at most 0.14 eV, in 171 cases. The Bader charges' grid wasn't tested.", "Our DFT code, a second code with its own datasets, differed on the energies between states and tops by a mean 0.02 eV (1% of their mean size) and at most 0.14 eV, in 122 cases, and in r²SCAN+rVV10 by a mean 0.02 eV (1% of their mean size) and at most 0.15 eV, in 122 cases. It didn't repeat the formation energies.", "On lattice sites, a larger slab moved those differences in rev-vdW-DF2 by a mean 0.11 eV (13% of their mean size) and at most 0.53 eV, in 18 cases, and the formation energies by a mean 0.09 eV (5% of their mean size) and at most 0.59 eV, in 20 cases.", "Between the atoms, a larger slab moved those differences in rev-vdW-DF2 by a mean 0.08 eV (4% of their mean size) and at most 0.37 eV, in 9 cases, and the formation energies by a mean 0.05 eV (4% of their mean size) and at most 0.20 eV, in 9 cases.", "With three times the starts, on the same potential, 1 of 119 states and 1 of 15 tops were new or over 0.05 eV lower."], "sites": [{"site_under_the_outermost_atoms_Å": 0.0, "the_guest_lies": "in the site", "formation_energy_eV": {"rev-vdW-DF2": -2.52, "RPBE": -1.97, "BEEF-vdW": -2.33, "r²SCAN+rVV10": -2.54, "range": "0.57 eV, 24% of their mean size", "signs": "agree"}, "energy_over_that_at_5.2_Å_eV": {"rev-vdW-DF2": -2.5, "RPBE": -2.51, "BEEF-vdW": -2.54, "r²SCAN+rVV10": -2.79, "range": "0.29 eV, 11% of their mean size", "signs": "agree"}, "in_rev-vdW-DF2": {"move_off_the_site_Å": 0.08, "height_over_the_clean_face's_outermost_atoms_Å": -0.08, "nearest_neighbours_Å": {"Mo": [2.46, 2.64, 2.64, 2.64, 2.9, 2.9, 2.9]}, "bader_charge_e": -0.83, "largest_move_of_a_film_atom_Å": 0.09, "it_and_its_neighbours_Å": "P 0.00 0.00 -0.08; Mo 0.00 0.00 -2.54; Mo 1.28 -2.22 -0.71; Mo -2.56 0.00 -0.71; Mo 1.28 2.22 -0.71; Mo -1.27 -2.19 -1.49; Mo 2.53 0.00 -1.49; Mo -1.27 2.19 -1.49"}}, {"site_under_the_outermost_atoms_Å": 0.7, "the_guest_lies": "in the site", "formation_energy_eV": {"rev-vdW-DF2": -1.73, "RPBE": -1.23, "BEEF-vdW": -1.58, "r²SCAN+rVV10": -1.66, "range": "0.50 eV, 32% of their mean size", "signs": "agree"}, "energy_over_that_at_5.2_Å_eV": {"rev-vdW-DF2": -1.71, "RPBE": -1.77, "BEEF-vdW": -1.78, "r²SCAN+rVV10": -1.91, "range": "0.20 eV, 11% of their mean size", "signs": "agree"}, "in_rev-vdW-DF2": {"move_off_the_site_Å": 0.05, "height_over_the_clean_face's_outermost_atoms_Å": -0.78, "nearest_neighbours_Å": {"Mo": [2.56, 2.59, 2.59, 2.59, 2.66, 2.66, 2.66, 3.11, 3.11, 3.11]}, "bader_charge_e": -0.95, "largest_move_of_a_film_atom_Å": 0.07, "it_and_its_neighbours_Å": "P 0.00 0.00 -0.78; Mo 0.00 0.00 -3.34; Mo 1.25 2.17 -1.46; Mo -2.50 0.00 -1.46; Mo 1.25 -2.17 -1.46; Mo 2.57 0.00 -0.07; Mo -1.28 -2.23 -0.07; Mo -1.28 2.22 -0.07; Mo -1.30 2.24 -2.49; Mo -1.30 -2.24 -2.50; Mo 2.59 0.00 -2.50"}}, {"site_under_the_outermost_atoms_Å": 2.5, "the_guest_lies": "in the site", "formation_energy_eV": {"rev-vdW-DF2": -0.03, "RPBE": 0.51, "BEEF-vdW": 0.18, "r²SCAN+rVV10": 0.22, "range": "0.54 eV, 230% of their mean size", "signs": "too near zero to tell"}, "energy_over_that_at_5.2_Å_eV": {"rev-vdW-DF2": -0.01, "RPBE": -0.03, "BEEF-vdW": -0.03, "r²SCAN+rVV10": -0.03, "range": "0.02 eV, of values near zero", "signs": "too near zero to tell"}, "in_rev-vdW-DF2": {"move_off_the_site_Å": 0.23, "height_over_the_clean_face's_outermost_atoms_Å": -2.68, "nearest_neighbours_Å": {"Mo": [2.36, 2.52, 2.68, 2.68, 2.68, 2.78, 2.78, 2.78]}, "bader_charge_e": -0.79, "largest_move_of_a_film_atom_Å": 0.33, "it_and_its_neighbours_Å": "P 0.00 0.00 -2.68; Mo 0.00 0.00 -0.33; Mo 0.00 0.00 -5.20; Mo 1.29 -2.24 -3.36; Mo -2.59 0.00 -3.36; Mo 1.29 2.25 -3.36; Mo -1.26 -2.17 -1.49; Mo 2.51 0.00 -1.49; Mo -1.26 2.18 -1.49"}}, {"site_under_the_outermost_atoms_Å": 5.2, "the_guest_lies": "in the site", "formation_energy_eV": {"rev-vdW-DF2": -0.02, "RPBE": 0.54, "BEEF-vdW": 0.21, "r²SCAN+rVV10": 0.25, "range": "0.56 eV, 220% of their mean size", "signs": "too near zero to tell"}, "in_rev-vdW-DF2": {"move_off_the_site_Å": 0.05, "height_over_the_clean_face's_outermost_atoms_Å": -5.24, "nearest_neighbours_Å": {"Mo": [2.6, 2.69, 2.69, 2.69, 2.72, 2.73, 2.73, 2.73]}, "bader_charge_e": -0.88, "largest_move_of_a_film_atom_Å": 0.08, "it_and_its_neighbours_Å": "P 0.00 0.00 -5.24; Mo 0.00 0.00 -7.84; Mo 1.26 -2.19 -6.14; Mo 1.26 2.19 -6.14; Mo -2.53 0.00 -6.14; Mo 0.00 0.00 -2.52; Mo 2.56 0.00 -4.32; Mo -1.28 -2.22 -4.32; Mo -1.28 2.22 -4.32"}}], "run_times": ["rev-vdW-DF2 single points on a crystal at several volumes in VASP (1 atoms): 353 s on 16 vCPUs (AMD EPYC).", "RPBE single points on a crystal at several volumes in VASP (1 atoms): 25 s on 16 vCPUs (AMD EPYC).", "BEEF-vdW single points on a crystal at several volumes in VASP (1 atoms): 420 s on 16 vCPUs (AMD EPYC).", "r²SCAN+rVV10 single points on a crystal at several volumes in VASP (1 atoms): 94 s on 16 vCPUs (AMD EPYC).", "a search with the learned potential PET-MAD, 5 runs (36 atoms): 29 to 55 s each on 16 vCPUs (AMD EPYC, Intel Xeon).", "rev-vdW-DF2 relaxation of a slab in VASP, with the learned potential PET-MAD choosing the steps, 6 runs (36 atoms): 427 to 806 s each on 16 vCPUs (AMD EPYC, Intel Xeon).", "rev-vdW-DF2 single point on a slab in VASP, with Bader's charges by critic2, 5 runs (36 atoms): 441 to 777 s each on 16 vCPUs (AMD EPYC, Intel Xeon).", "RPBE, BEEF-vdW and r²SCAN+rVV10 single points on a slab in VASP, 5 runs (36 atoms): 1,402 to 3,053 s each on 16 vCPUs (AMD EPYC, Intel Xeon).", "rev-vdW-DF2 test for spin in VASP, 5 runs (36 atoms): 777 to 1,509 s each on 16 vCPUs (AMD EPYC).", "rev-vdW-DF2 relaxation of a molecule, and its single points in four functionals, in VASP, 2 runs (2 to 4 atoms): 132 to 197 s each on 16 vCPUs (AMD EPYC)."]}